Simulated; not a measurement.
{"formula": "Ta2FeRu5B2", "space_group": "P4/mbm", "property": "electric field gradients and quadrupole couplings", "method": {"name": "r²SCAN", "program": "dft", "known_error": "In our tests on 74 crystals, none a known magnet or with a U, 83 quadrupole couplings lay typically 10% from the measured ones, but small ones can be far off, and in four salts with nearly degenerate d orbitals Fe's Mössbauer splittings were mostly 1.6 to 3 times too large."}, "notes": ["The gradients are for atoms at rest. Vzz is the tensor's principal value of largest size. A coupling is the size of eQVzz/h, for the isotope's tabulated quadrupole moment Q (Stone, IAEA, INDC(NDS)-0833, 2021). A site's number counts its element's sites in the structure's order.", "Spin–orbit coupling is left out, which can move the gradients at and beside Ta. In our tests it moved some heavy elements' by next to nothing, and Bi's in Bi₂Se₃ by over half.", "The gradients are those of the magnetic state, whose order, uneven filling of the orbitals or slight distortion can give a site a gradient or an asymmetry that the structure's symmetry forbids. Where it makes a site's atoms differ, the largest is given. An NQR line leaves out the hyperfine field of that order, which would split it.", "The remaining notes are on the crystal's structure and ground state.", "r²SCAN can give a metal moments that are too large, or that the real one lacks, and can choose the wrong order."], "caution": "Some of these results are doubtful; see the notes after them.", "structure": {"cell": {"a": 9.202, "c": 2.99}, "sites": [["Ta", "4g", 0.1767, 0.6767, 0], ["Fe", "2a", 0, 0, 0], ["Ru", "2c", 0, 0.5, 0.5], ["Ru", "8j", 0.0716, 0.2139, 0.5], ["B", "4g", 0.375, 0.875, 0]], "relaxed_in": "r²SCAN", "starting_structure": "a calculated one from the Alexandria database"}, "values": {"sites": {"Ta": {"Vzz_1e21_V_per_m2": 10.8, "asymmetry": 0.56, "isotope": "181Ta", "quadrupole_coupling_size_MHz": 828, "highest_NQR_line_MHz": 172}, "Fe": {"Vzz_1e21_V_per_m2": -0.95, "asymmetry": 0.0}, "Ru1": {"Vzz_1e21_V_per_m2": 6.09, "asymmetry": 0.66, "isotope": "101Ru", "quadrupole_coupling_size_MHz": 67.8, "highest_NQR_line_MHz": 19.0}, "Ru2": {"Vzz_1e21_V_per_m2": -2.47, "asymmetry": 0.48, "isotope": "101Ru", "quadrupole_coupling_size_MHz": 27.5, "highest_NQR_line_MHz": 7.92}, "B": {"Vzz_1e21_V_per_m2": 0.22, "asymmetry": 0.89, "Vzz_axis": "at right angles to c", "isotope": "11B", "quadrupole_coupling_size_MHz": 0.219, "highest_NQR_line_MHz": 0.123}}}, "ground_state": {"method": "r²SCAN", "program": "dft", "energy_above_hull_meV_per_atom": 0, "magnetic_order": "antiferromagnetic"}, "notes_on_the_results": {"notes": ["By Löwdin's projections, B's p orbital along the axis of Vzz holds 0.89 electrons, and the two across it 0.89 each on average. These counts move charge from anions to cations, so they compare only between sites with like neighbours, and to about 0.03 electron. In our tests an imbalance of under 0.2 electron followed the gradient poorly.", "At Ta, Fe, Ru1 and Ru2, a coarser mesh of k-points may change the gradient by up to a quarter, or by 0.04 × 10²¹ V/m² where it is small.", "Where the asymmetry is near 1, Vzz's sign and axis say little."]}, "run_times": {"this_property": ["r²SCAN single point with electric field gradients, 2 runs (20 atoms, spin-polarised): 55 s (352 k-points) and 1.9 min (700 k-points) on 16 vCPUs (Intel Xeon).", "r²SCAN single point (20 atoms, 352 k-points, spin-polarised): 58 s on 16 vCPUs (Intel Xeon).", "Together these used 60 vCPU-minutes."]}}